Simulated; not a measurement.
{"formula": "Cs2CuCl3", "space_group": "C2/c", "property": "effective masses", "method": {"name": "r²SCAN+rVV10 without spin–orbit coupling or phonons, as the bare bands' conductivity masses, averaged over each edge's carriers at 300 K", "program": "The DFT code and BoltzTraP2 26.3.1", "known_error": "We have no test on bands as narrow as its holes', whose masses depend strongly on the functional, and whose real carriers often hop as small polarons, while in our tests the electrons' masses of 12 semiconductors were 8% off HSE06's."}, "notes": ["A carrier's mass is the harmonic mean over directions.", "The distance to the next band is the least at one k-point, among the states within 0.1 eV of the edge.", "Values are capped at 50 mₑ. A heavier mass is only rough, and the interpolation's noise can make it far too light.", "The remaining notes are on the crystal's structure and ground state.", "r²SCAN binds monovalent Cu in halides too weakly against divalent Cu and the metal, by 0.3 to 0.5 eV for each Cu atom in our tests against measurement. So it makes the real CuCl, CuBr and CuI unstable, and halides with less Cu too stable.", "r²SCAN+rVV10 puts Cu's and Ag's filled d levels too high, so such a compound's gap is typically 1 to 2 eV too narrow, and can close."], "values": {"electron_mass_mₑ": 0.43, "electron_masses_by_direction_mₑ": {"along b": 0.4, "at 2° from [101]": 0.41, "at 10° from [10−1]": 0.48}, "electron_density_of_states_mass_mₑ": 0.42, "effective_density_of_conduction_states_at_300_K_per_cm3": 6.9e+18, "conduction_bottom_at": "Γ", "distance_to_the_next_conduction_band_eV": 0.92, "hole_mass_mₑ": 16, "hole_masses_by_direction_mₑ": {"along [101]": 7.6, "along b": 24, "at 10° from [10−1]": "over 50"}, "hole_density_of_states_mass_mₑ": 18, "effective_density_of_valence_states_at_300_K_per_cm3": 1.8e+21, "valence_top_at": "Γ", "distance_to_the_next_valence_band_eV": 0.0}, "structure": {"cell": {"a": 11.016, "b": 8.253, "c": 9.224, "beta": 115.12}, "sites": [["Cs", "8f", 0.152, 0.2001, 0.1608], ["Cu", "4e", 0, 0.5848, 0.25], ["Cl", "4e", 0, 0.8552, 0.25], ["Cl", "8f", 0.1487, 0.4465, 0.4561]], "relaxed_in": "r²SCAN+rVV10", "starting_structure": "a calculated one from the Alexandria database"}, "ground_state": {"method": "r²SCAN+rVV10", "program": "dft", "energy_above_hull_meV_per_atom": 17, "magnetic_order": "none"}, "notes_on_the_results": {"notes": ["Holes, whose edge lies at Γ: 7.61 mₑ along [101], 24.3 along b and 98 at 10° from [10−1], with a harmonic mean of 16.4. Their density-of-states mass, with all bands and valleys, is 17.6 mₑ. At the edge's own wavevector, the next band lies 0.02 eV lower. Among the states within 0.1 eV of the edge, that vertical distance falls to zero."]}, "run_times": {"this_property": ["r²SCAN+rVV10 single point with band energies, 6 runs (12 atoms, 36 k-points): from 8 s (bands at 46 k-points) to 27 s (bands at 261 k-points) on 16 vCPUs, summing to 92 s.", "BoltzTraP2, band interpolation and Boltzmann transport (12 atoms, 5 bands, 562 irreducible k-points): 16 s on 4 vCPUs (Intel Xeon).", "Together these used 26 vCPU-minutes."]}}